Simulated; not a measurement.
{"conductor": "WC (WC type)", "space_group": "P-6m2 (187)", "shape": "a free-standing (0001) film with both faces ending in W", "atoms_in_the_bare_cut's_repeat": "W5C4", "cover_on_the_upper_face": "H", "nominal_thickness_nm_at_r²SCAN's_lattice": 1.28, "series": ["The (0001) films of WC (WC type) with both faces ending in W, with H on the upper face", "Covers on the 1.28 nm (0001) film of WC (WC type) with both faces ending in W"], "about": "The ballistic conductance counts the channels that are open along the current, with the atoms at rest. It's the most that this perfect periodic structure could pass, with ideal contacts, and isn't a resistivity: a real line conducts far less once it's longer than a mean free path, and roughness can scatter its surface's states most.", "method": "Plane-wave PAW DFT in VASP, in r²SCAN, PBEsol, RPBE and PBEsol+SOC, at 450 eV, with the datasets H, C and W_sv, about 13 Å of vacuum and no dipole correction. The structure is r²SCAN's, and in PBEsol and RPBE it's scaled evenly to that method's own bulk volume, without being relaxed again. PBEsol+SOC adds spin–orbit coupling to PBEsol's converged potential, without further self-consistency. The self-consistent run, which gives the work function, has a Gaussian smearing of 0.06 eV, and k-points that span 60 Å or more. In its fixed potential we took the bands and their slopes at 741 k-points in r²SCAN, on a mesh that is 2 times as fine near the Fermi level. Our own script then continued each level linearly across its cell of that mesh, found the chemical potential at 300 K, and averaged the number of open channels over the electrons' energies. The bulk's values are calculated likewise, along the same direction. The nominal thickness is that of a layer that holds the conductor's atoms at the bulk's mean volume for an atom. The adsorption energy is over the bare film and half of a molecule of H2, at 0 K and with no zero-point energy, so a negative one binds. 1 fΩ m² is 10⁻¹⁵ Ω m², and one quantum is 77.5 µS.", "structure_found_by": "It's a flat cut through the crystal. It keeps r²SCAN's bulk lattice along its plane, in the shortest repeat. PBEsol relaxed all its atoms, both as cut and from a shaken start with no symmetry. The shaken one ended no lower, to within 5 meV, so r²SCAN then relaxed the other. Longer repeats and other packings weren't searched, so it needn't be the lowest form, and a real film might reconstruct or break up. One H atom in each 2 of those repeats was then set on the upper face at 6 places in turn, and the whole film was shaken and relaxed in PBEsol. Those ended up to 0.18 eV apart, and r²SCAN relaxed the lowest, in any symmetry that it nearly had and that cost it no energy. It did the same for the next that was over 0.02 eV higher, and this is the lower of the two. Other coverages, other orders and starts beneath the face weren't tried. The cover has one atom in every 2 repeats of the bare film, or 6.8 per nm². It's perfectly ordered, so it changes the bands but scatters nothing. Its atoms lie 2.9 Å apart, in rows that are 5.1 Å apart and run at 60° to [11-20] and 30° to [1-100]. r²SCAN's relaxation has 0.1 eV of smearing, and k-points that span 40 Å or more. With those it also tried a start with parallel moments and one with mixed signs. No moment of 0.1 μB stayed that lowers the cell by 3 meV, so the final runs start with no spin.", "tests": "Our sums gave free electrons' exact conductance within 1% in one, two and three dimensions, but they can miscount at a node or a small gap, usually upwards, unless the mesh there is very fine. Several metals' bulk conductances are within about 1% of those that a second code, our DFT code, gave by another method, and CoSi's and CuAl2's within 3%. A finer mesh moved most tested bulks' by at most about 1%. In seven films, of Cu, Ru, Mo, NiAl, MoP, CoSi and NbAs, a cutoff of 600 eV, 5 Å more vacuum, denser k-points or a finer mesh for the bands moved r²SCAN's conductance by at most 1.1%, its excess energy by 0.4% and its work function by 0.03 eV (0.7%). ", "lab_check": "The conductance hasn't been checked against measurements. The work functions missed our check, on 24 clean faces of ten elements, in films of 1.5 nm or more, against Derry, Kern and Worth's recommended values (as arXiv:1902.07811 quotes them). On average r²SCAN's were 0.28 eV (5.9%) off, PBEsol's 0.20 eV (4.2%) and RPBE's 0.41 eV (8.7%), mostly too low, where our mark was 5%. Their changes between faces were 38 to 43% off, against a mark of 35%, though about 89% had the right sign.", "results": {"r²SCAN": {"ballistic_conductance_along": {"[11-20]": {"in_quanta_of_2e2_over_h_per_nm_of_width": 6.05, "per_area_of_the_cross_section_per_fOhm_m2": 0.367, "the_bulk's_per_fOhm_m2": 0.264, "over_the_bulk's": 1.39, "over_the_bare_film's": 0.93, "quanta_with_the_chemical_potential_shifted_by_eV": {"-0.2": 6.26, "-0.1": 6.15, "+0.1": 6.44, "+0.2": 6.68}, "conductivity_over_the_bulk's_if_all_states_had_one_lifetime": 1.14}, "[1-100]": {"in_quanta_of_2e2_over_h_per_nm_of_width": 6.43, "per_area_of_the_cross_section_per_fOhm_m2": 0.39, "the_bulk's_per_fOhm_m2": 0.264, "over_the_bulk's": 1.48, "over_the_bare_film's": 0.99, "quanta_with_the_chemical_potential_shifted_by_eV": {"-0.2": 6.33, "-0.1": 6.3, "+0.1": 6.52, "+0.2": 6.46}, "conductivity_over_the_bulk's_if_all_states_had_one_lifetime": 1.24}}, "density_of_states_at_the_chemical_potential_per_eV_and_atom_of_the_conductor": 0.261, "the_bulk's_density_of_states": 0.135, "mean_of_the_two_faces'_work_functions_eV": 4.69, "adsorption_energy_eV_per_atom": -0.81}, "PBEsol": {"lengths_scaled_by": 0.9952, "ballistic_conductance_along": {"[11-20]": {"in_quanta_of_2e2_over_h_per_nm_of_width": 6.97, "per_area_of_the_cross_section_per_fOhm_m2": 0.425, "the_bulk's_per_fOhm_m2": 0.303, "over_the_bulk's": 1.4, "over_the_bare_film's": 0.998, "quanta_with_the_chemical_potential_shifted_by_eV": {"-0.2": 6.89, "-0.1": 6.95, "+0.1": 7.25, "+0.2": 7.6}, "conductivity_over_the_bulk's_if_all_states_had_one_lifetime": 1.16}, "[1-100]": {"in_quanta_of_2e2_over_h_per_nm_of_width": 7.31, "per_area_of_the_cross_section_per_fOhm_m2": 0.445, "the_bulk's_per_fOhm_m2": 0.303, "over_the_bulk's": 1.47, "over_the_bare_film's": 1.05, "quanta_with_the_chemical_potential_shifted_by_eV": {"-0.2": 6.96, "-0.1": 7.13, "+0.1": 7.2, "+0.2": 7.32}, "conductivity_over_the_bulk's_if_all_states_had_one_lifetime": 1.23}}, "density_of_states_at_the_chemical_potential_per_eV_and_atom_of_the_conductor": 0.289, "the_bulk's_density_of_states": 0.15, "mean_of_the_two_faces'_work_functions_eV": 4.71, "adsorption_energy_eV_per_atom": -0.93}, "RPBE": {"lengths_scaled_by": 1.0065, "ballistic_conductance_along": {"[11-20]": {"in_quanta_of_2e2_over_h_per_nm_of_width": 6.42, "per_area_of_the_cross_section_per_fOhm_m2": 0.386, "the_bulk's_per_fOhm_m2": 0.275, "over_the_bulk's": 1.41, "over_the_bare_film's": 0.964, "quanta_with_the_chemical_potential_shifted_by_eV": {"-0.2": 6.55, "-0.1": 6.43, "+0.1": 6.83, "+0.2": 7.14}, "conductivity_over_the_bulk's_if_all_states_had_one_lifetime": 1.17}, "[1-100]": {"in_quanta_of_2e2_over_h_per_nm_of_width": 6.75, "per_area_of_the_cross_section_per_fOhm_m2": 0.407, "the_bulk's_per_fOhm_m2": 0.275, "over_the_bulk's": 1.48, "over_the_bare_film's": 1.01, "quanta_with_the_chemical_potential_shifted_by_eV": {"-0.2": 6.61, "-0.1": 6.59, "+0.1": 6.81, "+0.2": 6.88}, "conductivity_over_the_bulk's_if_all_states_had_one_lifetime": 1.25}}, "density_of_states_at_the_chemical_potential_per_eV_and_atom_of_the_conductor": 0.286, "the_bulk's_density_of_states": 0.151, "mean_of_the_two_faces'_work_functions_eV": 4.5, "adsorption_energy_eV_per_atom": -0.63}, "PBEsol+SOC": {"lengths_scaled_by": 0.9952, "ballistic_conductance_along": {"[11-20]": {"in_quanta_of_2e2_over_h_per_nm_of_width": 7.08, "per_area_of_the_cross_section_per_fOhm_m2": 0.431, "the_bulk's_per_fOhm_m2": 0.298, "over_the_bulk's": 1.44, "over_the_bare_film's": 1.01, "quanta_with_the_chemical_potential_shifted_by_eV": {"-0.2": 6.9, "-0.1": 6.76, "+0.1": 7.0, "+0.2": 7.0}, "conductivity_over_the_bulk's_if_all_states_had_one_lifetime": 1.16}, "[1-100]": {"in_quanta_of_2e2_over_h_per_nm_of_width": 7.25, "per_area_of_the_cross_section_per_fOhm_m2": 0.442, "the_bulk's_per_fOhm_m2": 0.298, "over_the_bulk's": 1.48, "over_the_bare_film's": 1.03, "quanta_with_the_chemical_potential_shifted_by_eV": {"-0.2": 7.01, "-0.1": 7.04, "+0.1": 7.0, "+0.2": 6.87}, "conductivity_over_the_bulk's_if_all_states_had_one_lifetime": 1.25}}, "density_of_states_at_the_chemical_potential_per_eV_and_atom_of_the_conductor": 0.304, "the_bulk's_density_of_states": 0.156}}, "agreement_on_the_conductance_per_area": {"[11-20]": {"range_across_methods_as_percent_of_their_mean": 16, "it_is": "above the bulk's in every method"}, "[1-100]": {"range_across_methods_as_percent_of_their_mean": 13, "it_is": "above the bulk's in every method"}}, "inside_the_film": {"about": "In r²SCAN. The shares of the conductance along [11-20] weigh each state by its projections on the atoms' spheres, which favour d orbitals.", "layers": 9, "spacings_of_the_top_layers_in_the_bulk_and_here_A": [[1.42, 1.358], [1.42, 1.443], [1.42, 1.408]], "the_cover": {"atoms_per_nm2": 6.8, "height_over_the_conductor's_highest_atom_A": 0.96, "bonds_within_1.25_times_its_shortest_A": {"W": [1.96, 1.96, 1.98]}, "percent_of_the_conductance": 0.5}, "percent_of_the_conductance_by_layer_from_the_top": [["W2", 32.8], ["C2", 1.9], ["W2", 13.5], ["C2", 0.5], ["W2", 11.4], ["C2", 0.4], ["W2", 9.5], ["C2", 2.9], ["W2", 26.6]]}, "structure_in_r²SCAN": {"repeat_A": [[4.3746, 2.5256, 0.0], [-1.4582, 2.5256, 0.0]], "currents'_directions": {"[11-20]": [1.0, 0.0, 0.0], "[1-100]": [0.0, -1.0, 0.0]}, "atoms_A": [["W", -0.006, 0.003, 7.523], ["C", 1.452, 0.845, 8.88], ["W", -0.006, 0.003, 10.318], ["C", 1.453, 0.846, 11.739], ["W", -0.005, 0.004, 13.158], ["C", 1.454, 0.846, 14.59], ["W", -0.006, 0.004, 15.999], ["C", 1.448, 0.843, 17.427], ["W", 0.034, 0.026, 18.793], ["W", 1.452, 2.529, 7.523], ["C", 2.91, 3.371, 8.88], ["W", 1.452, 2.529, 10.318], ["C", 2.911, 3.371, 11.74], ["W", 1.453, 2.529, 13.158], ["C", 2.91, 3.371, 14.59], ["W", 1.456, 2.531, 15.997], ["C", 2.917, 3.375, 17.455], ["W", 1.422, 2.511, 18.805], ["H", 2.916, 1.69, 19.768]]}, "run_times": ["r²SCAN relaxation of a bulk crystal, in VASP, 4 runs (1 to 2 atoms): 13 to 41 s each on 16 vCPUs (AMD EPYC, Intel Xeon).", "r²SCAN bands of a bulk crystal, in VASP (2 atoms): 1,062 s on 16 vCPUs (AMD EPYC).", "PBEsol relaxation of a bulk crystal, in VASP, 4 runs (1 to 2 atoms): 5 to 50 s each on 16 vCPUs (AMD EPYC, Intel Xeon).", "PBEsol bands of a bulk crystal, in VASP (2 atoms): 257 s on 16 vCPUs (AMD EPYC).", "RPBE relaxation of a bulk crystal, in VASP, 4 runs (1 to 2 atoms): 10 to 38 s each on 16 vCPUs (AMD EPYC, Intel Xeon).", "RPBE bands of a bulk crystal, in VASP (2 atoms): 310 s on 16 vCPUs (AMD EPYC).", "PBEsol bands with spin–orbit coupling of a bulk crystal, in VASP (2 atoms): 1,563 s on 16 vCPUs (AMD EPYC).", "PBEsol relaxation of a film, in VASP, 10 runs (9 to 19 atoms): 82 to 4,079 s each on 16 vCPUs (AMD EPYC, Intel Xeon).", "r²SCAN relaxation of a film, in VASP, 3 runs (9 to 19 atoms): 283 to 1,442 s each on 16 vCPUs (AMD EPYC, Intel Xeon).", "r²SCAN single point of a film, in VASP, 7 runs (9 to 19 atoms): 156 to 1,997 s each on 16 vCPUs (Intel Xeon).", "r²SCAN bands of a film, in VASP, 2 runs (9 to 19 atoms): 975 to 9,097 s each on 16 vCPUs (Intel Xeon).", "r²SCAN single point of a bulk crystal, in VASP, 2 runs (1 to 2 atoms): 15 to 33 s each on 16 vCPUs (AMD EPYC, Intel Xeon).", "PBEsol bands of a film, in VASP, 2 runs (9 to 19 atoms): 546 to 4,971 s each on 16 vCPUs (AMD EPYC, Intel Xeon).", "PBEsol single point of a bulk crystal, in VASP, 2 runs (1 to 2 atoms): 16 to 19 s each on 16 vCPUs (AMD EPYC, Intel Xeon).", "RPBE bands of a film, in VASP, 2 runs (9 to 19 atoms): 549 to 8,472 s each on 16 vCPUs (Intel Xeon).", "RPBE single point of a bulk crystal, in VASP, 2 runs (1 to 2 atoms): 11 to 18 s each on 16 vCPUs (AMD EPYC, Intel Xeon).", "PBEsol bands with spin–orbit coupling of a film, in VASP, 2 runs (9 to 19 atoms): 3,380 to 9,808 s each on 16 vCPUs (AMD EPYC).", "PBEsol relaxation of a film, in VASP, which ended unfinished (19 atoms): 3,125 s on 16 vCPUs (AMD EPYC).", "r²SCAN relaxation of a molecule, in VASP, 2 runs (2 atoms): 26 to 31 s each on 16 vCPUs (AMD EPYC).", "r²SCAN single point of a molecule, in VASP (2 atoms): 12 s on 16 vCPUs (AMD EPYC).", "PBEsol single point of a film, in VASP (9 atoms): 171 s on 16 vCPUs (Intel Xeon).", "PBEsol relaxation of a molecule, in VASP, 2 runs (2 atoms): 6 to 11 s each on 16 vCPUs (AMD EPYC, Intel Xeon).", "PBEsol single point of a molecule, in VASP (2 atoms): 7 s on 16 vCPUs (AMD EPYC).", "RPBE single point of a film, in VASP (9 atoms): 143 s on 16 vCPUs (AMD EPYC).", "RPBE relaxation of a molecule, in VASP, 2 runs (2 atoms): 6 to 25 s each on 16 vCPUs (AMD EPYC).", "RPBE single point of a molecule, in VASP (2 atoms): 8 s on 16 vCPUs (AMD EPYC)."]}